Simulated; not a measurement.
{"step": "OH* → H* + O*", "face": "Al₃Sc(111)", "about": "Part of a network of reactions for the thermal atomic layer deposition of Al3Sc on itself. The slab was cut from the crystal at rev-vdW-DF2's lattice (a = 4.094 Å), and is 7.3 Å thick, with its lowest 50% of atoms held and Al and Sc outermost. In rev-vdW-DF2 it had the lowest surface energy of 9 endings of 5 low-index faces that aren't polar, each in its smallest cell, at chemical potentials midway between those of the film's equilibria with its two neighbouring solids. In rev-vdW-DF2's tests of this slab with Cl, CO and an adatom, a finer k-mesh than the energies' moved an energy of adsorption by up to 0.03 eV (2.3%), a wider cell (where the site was the same) by 0.04 eV (2.8%), and more held layers by 0.11 eV (7.6%), where the percentages are of those energies' mean size.", "method": "Plane-wave PAW DFT in our DFT code. rev-vdW-DF2 made the structures and vibrations, from starts that learned potentials proposed, and r²SCAN+rVV10, optB88-vdW and RPBE are single points on those structures. optB88-vdW is close kin to rev-vdW-DF2, so their agreement shows little, and RPBE has no dispersion, so it binds large fragments too weakly. A star marks what is adsorbed. Each fragment is alone in its cell on a clean face, where a film that grows is crowded and rough. Energies are electronic, with no zero-point energy unless they say so. The slab is Al48Sc16, with its lowest 32 atoms held, in a cell of 1.16 nm² by 22.5 Å, with a dipole correction. Its k-mesh is 2×2 shifted for structures and 3×3 shifted for energies, which are extrapolated from a Gaussian smearing of 0.2 eV. Each energy had a search for lower electronic states. rev-vdW-DF2's also tested for a magnet, and the other methods have spin only where it found one. Wavenumbers are with the slab held still, so by the reduced mass the stretch of a bond to one of its atoms is too low, by up to about half where that atom is much the lighter. Reactants and products are each at their lowest found, and apart, from runs that aren't among those timed here. Atoms count as bonded within 1.22 times the sum of their covalent radii plus 0.1 Å, and hollows of different stacking aren't told apart.", "search": "The learned potential PET-MAD began 18 scans and 40 guesses with the bonds half made, and refined the lowest, which it also tried at 24 other places. Another learned potential climbed from 32 copies of the lowest tops. DFT tried 3 of the lowest paths, and a lower one may exist. Moves between sites and conformers are taken to be faster than the step. One calculator jumped between all these structures, which is the likely cause of any warning on its trajectory's energy.", "known_errors": ["Against 15 barriers of small molecules on Ru, Rh, Ir and NiAl, derived from measurements (three are those of functionals that match molecular beams, one of them RPBE), the mean absolute error was 0.41 eV (46% of the mean size) in rev-vdW-DF2, 0.50 (55%) in r²SCAN+rVV10, 0.35 (39%) in optB88-vdW and 0.16 (18%) in RPBE. On average rev-vdW-DF2 put the 7 from the gas 0.56 eV (77%) too low, the 5 splittings on the surface 0.29 eV (31%) too low and the 3 recombinations 0.28 eV (22%) too high. In rev-vdW-DF2, 29 differences between them of over 0.2 eV (0.87 on average) were 58% off, and 86% had the right sign. So rev-vdW-DF2 missed our pass mark (0.2 eV and 25%, with differences under 50% off and 85% right in sign). RPBE met it. Trends between faces are barely tested. No measured case had a halogen, a precursor or a large ligand, or was on Mo or a silicide.", "A random 162 steps were searched again on PET-MAD alone, about three times as hard and from another seed. In rev-vdW-DF2 its top was over 0.1 eV lower (about 14% of a typical barrier) in 24, and that much higher in 11. Only 10 of the lower ones were converged saddles that lead to the products, and those were at most 0.5 eV lower.", "As a test of the program alone, VASP made r²SCAN+rVV10 single points on the same structures for 1099 steps of smaller fragments without spin. Its barriers differed from our DFT code's by a mean 0.004 eV (0.6% of their mean size), and by at most 0.03."], "outcome": "The top is a saddle that was converged on DFT's forces, with a negative curvature along its mode. DFT relaxations from its two sides gave the structures before and after it. Those could stop at 0.05 eV/Å, so either may be a shelf and no true minimum.", "top_above_the_reactants_eV": {"rev-vdW-DF2": 0.89, "r²SCAN+rVV10": 1.01, "optB88-vdW": 0.89, "RPBE": 0.92, "range": "0.12 eV, 13% of their mean size (0.12 eV without RPBE)"}, "reaction_energy_eV": {"rev-vdW-DF2": -1.12, "r²SCAN+rVV10": -1.16, "optB88-vdW": -1.21, "RPBE": -1.02, "range": "0.19 eV, 17% of their mean size (0.09 eV without RPBE)", "signs": "agree"}, "rates": {"about": "By transition-state theory, at kT/h over the highest in free energy of the top and the two sides, with no tunnelling, diffusion or count of equivalent paths. Where two fragments meet, a constant is per site, and is to be multiplied by both coverages. The adsorbate's atoms vibrate harmonically on a rigid slab, with imaginary modes and those under 50 cm⁻¹ raised to that, which understates the entropy of what is loosely bound.", "°C": [200, 300, 400], "forward": {"rev-vdW-DF2_zero_point_change_to_the_top_eV": -0.16, "rev-vdW-DF2_prefactor_over_the_top_at_300_°C_per_s": "5.2e+12", "log10_rate_constant_per_s": {"rev-vdW-DF2": [4.9, 6.3, 7.3], "r²SCAN+rVV10": [3.7, 5.3, 6.4], "optB88-vdW": [5.0, 6.3, 7.3], "RPBE": [4.6, 6.1, 7.1], "range": [1.3, 1.0, 0.9], "range_without_RPBE": [1.3, 1.0, 0.9]}}, "backward": {"rev-vdW-DF2_zero_point_change_to_the_top_eV": -0.05, "rev-vdW-DF2_prefactor_over_the_top_at_300_°C_per_s": "1.4e+13", "log10_rate_constant_per_s": {"rev-vdW-DF2": [-7.8, -4.1, -1.5], "r²SCAN+rVV10": [-9.4, -5.4, -2.6], "optB88-vdW": [-8.7, -4.8, -2.1], "RPBE": [-7.0, -3.4, -0.9], "range": [2.4, 2.0, 1.7], "range_without_RPBE": [1.6, 1.3, 1.1]}}}, "in_rev-vdW-DF2": {"apart": {"OH*": "O to 2 Al and 1 Sc", "H*": "H to 2 Al and 1 Sc", "O*": "O to 2 Al and 1 Sc"}, "along_the_path": {"before": {"eV_against_the_top_on_the_structures_mesh": -0.83, "parting_O1–H2_Å": 0.97, "bonded": "O to 1 Al and 1 Sc"}, "top": {"eV_against_the_top_on_the_structures_mesh": 0.0, "parting_O1–H2_Å": 1.34, "bonded": "O to 1 Al and 1 Sc; H to 1 Al and 1 Sc"}, "after": {"eV_against_the_top_on_the_structures_mesh": -1.95, "parting_O1–H2_Å": 3.15, "bonded": "O to 2 Al and 1 Sc; H to 2 Al and 1 Sc"}}, "at_the_top": {"bonds_to_the_slab_Å": {"O1–Al(s)": [1.82], "O1–Sc(s)": [2.02], "H2–Al(s)": [1.96], "H2–Sc(s)": [2.07]}, "bader_charge_e": -1.54, "bader_charges_e": {"O1": -1.34, "H2": -0.2}, "work_function_eV": {"clean": 4.43, "with_it": 4.53}, "d_band_centre_of_the_bonded_atoms_when_clean_eV": 1.95, "largest_move_of_a_slab_atom_Å": 0.21, "wavenumbers_cm-1": "1410i 218 434 467 789 1079", "structure_Å": "O1 0.00 0.00 1.17; H2 1.01 0.87 1.13; Sc(s) -0.55 1.48 -0.09; Al(s) 0.88 -1.16 0.07; Al(s) 2.40 1.63 -0.02"}}, "run_times": ["a search for a fragment's poses with the learned potential PET-MAD (66 atoms): 88 s on 16 vCPUs (AMD EPYC).", "a search for a step's saddles with the learned potential PET-MAD (66 atoms): 620 s on 16 vCPUs (AMD EPYC).", "rev-vdW-DF2 search for a saddle and its ends in our DFT code, with the learned potential PET-MAD choosing the steps (66 atoms): 322 s on 16 vCPUs (AMD EPYC).", "rev-vdW-DF2 relaxation of a slab in our DFT code (64 atoms): 17 s on 16 vCPUs (AMD EPYC).", "rev-vdW-DF2 single point on a slab in our DFT code, with a search for lower electronic states, 3 runs (64 to 66 atoms): 12 to 198 s each on 16 vCPUs (AMD EPYC, Intel Xeon).", "r²SCAN+rVV10 single point on a slab in our DFT code, with a search for lower electronic states, 2 runs (64 to 66 atoms): 69 to 113 s each on 16 vCPUs (AMD EPYC, Intel Xeon).", "optB88-vdW single point on a slab in our DFT code, with a search for lower electronic states, 2 runs (64 to 66 atoms): 20 to 29 s each on 16 vCPUs (AMD EPYC).", "RPBE single point on a slab in our DFT code, with a search for lower electronic states, 2 runs (64 to 66 atoms): 25 to 66 s each on 16 vCPUs (AMD EPYC, Intel Xeon).", "searches for saddles and their ends with a learned potential, and not DFT (66 atoms): 10 s on one shared H100.", "rev-vdW-DF2 force constants of an adsorbate by finite differences in our DFT code (66 atoms): 123 s on 16 vCPUs (Intel Xeon)."]}